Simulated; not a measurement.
{"formula": "La4Ni3O10", "space_group": "Cmce", "property": "relaxed structure and ground state", "method": {"name": "PBE+D3", "program": "dft", "in_general": "The crystal is relaxed with density functional theory in a plane-wave PAW code, using PBE+D3, with spin. That is PBE, a GGA functional, with the D3(BJ) correction for dispersion forces. DFT starts from a learned potential's guess (PET-MAD or PET-OMat) where that lies near the starting structure, and from the starting structure too where the guess goes far. A few collinear magnetic orders are tried wherever a moment survives, and the relaxation keeps the starting symmetry unless such an order lowers it. All this is at 0 K, for perfectly ordered crystals, without zero-point energy, spin–orbit coupling or a Hubbard U.", "caveats": ["The ground state's runs didn't search the filling of the open d or f shell, so a state of lower energy, perhaps with a gap, may have been missed."]}, "structure": {"cell": {"a": 5.377, "b": 27.843, "c": 5.488}, "sites": [["La", "8f", 0, 0.0675, 0.4979], ["La", "8f", 0, 0.1988, 0.4878], ["Ni", "4a", 0, 0, 0], ["Ni", "8f", 0, 0.1387, 0.9969], ["O", "8e", 0.25, 0.0094, 0.25], ["O", "8e", 0.25, 0.1323, 0.25], ["O", "8e", 0.25, 0.353, 0.25], ["O", "8f", 0, 0.0692, 0.9395], ["O", "8f", 0, 0.2165, 0.0415]], "relaxed_in": "PBE+D3", "starting_structure": "a measured one from the Crystallography Open Database", "before_relaxation": {"space_group": "Cmce", "cell": {"a": 5.413, "b": 27.96, "c": 5.462}, "sites": [["La", "8f", 0, 0.0674, 0.4985], ["La", "8f", 0, 0.1997, 0.4908], ["Ni", "4a", 0, 0, 0], ["Ni", "8f", 0, 0.138, 0.9963], ["O", "8e", 0.25, 0.0057, 0.25], ["O", "8e", 0.25, 0.1338, 0.25], ["O", "8e", 0.25, 0.3549, 0.25], ["O", "8f", 0, 0.0689, 0.9553], ["O", "8f", 0, 0.2147, 0.0301]]}}, "values": {"volume_Å3_per_atom": 12.08, "density_g_per_cm3": 7.21, "formation_energy_eV_per_atom": -2.424, "band_gap_eV": 0.0, "magnetic_order": "antiferromagnetic", "net_spin_moment_μB_per_formula_unit": 0.0, "largest_atomic_spin_moment_μB": 0.87}, "measured": ["Measured at an unlisted temperature: a = 5.413 Å, b = 27.960 Å and c = 5.462 Å (Ling et al., Journal of Solid State Chemistry 152, 517, 2000; COD 1521522). The relaxed volume is 0.6% smaller. In the measured cell, the relaxed fractional coordinates put every atom within 0.11 Å of its measured place."], "notes_on_the_results": {"notes": ["Relaxed La₄Ni₃O₁₀: space group Cmce, 34 atoms in the primitive cell, 12.08 Å³ per atom, 7.21 g/cm³", "Neighbours: La1 has 11 O at 2.42 to 2.94 Å [1 more O at 3.06 Å]. La2 has 9 O (8 at 2.38 to 2.74 and 1 at 3.08 Å). Ni1 has 6 O (4 at 1.94 and 2 at 1.95 Å) [NiO₆ octahedron]. Ni2 has 6 O at 1.92 to 2.18 Å [NiO₆ octahedron, uneven bonds]. O1 and O3 have 2 Ni at 1.92 to 1.94 Å (164 to 166° apart) and 4 La (2 at 2.44 to 2.51 and 2 at 2.88 to 2.94 Å). O2 has 2 Ni at 1.94 Å (170° apart) and 4 La at 2.63 Å. O4 has 2 Ni at 1.95 and 1.96 Å (161° apart) and 3 La (1 at 2.42 and 2 at 2.71 Å). O5 has 1 Ni at 2.18 Å and 5 La (4 at 2.38 to 2.74 and 1 at 3.08 Å). The shortest La–Ni distance is 3.17 Å, La–La 3.65 Å and Ni–Ni 3.82 Å.", "DFT ends in this structure both from the starting structure and from a learned potential's guess.", "Formation energy: −2.424 eV per atom, from double hcp La (space group P6_3/mmc), ferromagnetic fcc Ni (space group Fm-3m) and O₂ molecules.", "Magnetism: antiferromagnetic, with no net moment. Spins are parallel out to 3.82 Å, and opposed in all of the Ni1–Ni2 pairs at 3.86 Å and in all of the Ni2–Ni2 pairs at 3.87 Å. The pairs that O bridges at over 140° are Ni–O–Ni at 3.82 Å (166°), all parallel; and Ni–O–Ni at 3.86 Å (161 to 170°), all opposed. The moments within atomic spheres, whose radii are about 0.4 of each atom's shortest bond and so grow with it, are Ni1 ±0.81 and 0.00; Ni2 ±0.87 and ±0.64; O5 ±0.05 μB.", "This is the lowest state found from 24 collinear starts. On the structure relaxed from parallel spins, rougher runs with fewer k-points give the states these energies in meV per magnetic atom, by the share of pairs that are opposed: this order (none of Ni2–Ni2 at 3.83 Å, all of Ni1–Ni2 at 3.85 Å and all of Ni2–Ni2 at 3.87 Å), −15.2; all of Ni2–Ni2 at 3.83 Å and all at 3.87 Å (0.5 μB on only 2/3 of the Ni), −13.4; all of Ni2–Ni2 at 3.83 Å, none of Ni1–Ni2 at 3.85 Å and none of Ni2–Ni2 at 3.87 Å (0.6 μB on only 5/6 of the Ni), −6.9; parallel (0.3 μB on only 1/3 of the Ni), 0. With each relaxed and with the full k-points, this state lies 31 meV per magnetic atom below parallel spins. The list leaves out further states, from −0.3 up. The atoms that count as magnetic here are 5/6 of the Ni.", "This order shifts atoms by up to 0.02 Å, which is averaged out in the structure above. Before that averaging, half of Ni1 has 6 O at 1.96 Å and half has 6 O (4 at 1.92 and 2 at 1.95 Å).", "Band gap (PBE+D3): none, as the valence and conduction bands overlap, by at least 0.03 eV. The density of states at the Fermi level, averaged over about 0.1 eV, is 0.10 per eV per atom."]}, "run_times": {"this_calculation": ["The learned potential PET-OMat, first guess at the structure, which DFT may not use (34 atoms): 14 s on 4 vCPUs (AMD EPYC).", "PBE+D3 single point, 3 runs (34 atoms): from 21 s (60 k-points, light settings) to 55 s (36 k-points, spin-polarised) on 4 vCPUs (Intel Xeon), summing to 1.9 min.", "PBE+D3 single point, 29 runs (spin-polarised): from 9 s (34 atoms, 60 k-points, light settings) to 2.8 min (68 atoms, 120 k-points) on 16 vCPUs, summing to 25 min.", "PBE+D3 relaxation, 8 runs (spin-polarised): from 24 s (34 atoms, 40 k-points, 5 steps) to 3.8 min (34 atoms, 100 k-points, 8 steps) on 16 vCPUs, summing to 15 min.", "PBE+D3 single point, 6 runs (34 atoms, 60 k-points, spin-polarised, light settings): 62 s to 5.3 min each on 16 vCPUs, summing to 14 min.", "PBE+D3 single point with band energies, 3 runs (68 atoms, 120 k-points, spin-polarised): from 1.9 min (bands at 15 k-points) to 4.4 min (bands at 108 k-points) on 16 vCPUs (AMD EPYC), summing to 9.6 min.", "s-dftd3, D3 dispersion energies at several volumes (34 atoms): 1 s on 4 vCPUs (AMD EPYC).", "Together these used 17 vCPU-hours."]}}